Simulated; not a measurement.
{"formula": "PdP2S6", "space_group": "C2", "property": "relaxed structure and formation energy", "method": {"name": "r²SCAN+rVV10", "program": "dft", "known_error": "On layered crystals in our tests, it missed measured formation enthalpies by 0.08 eV per atom and volumes by 1.9% on average. Its competing phases and elements may have used any of our builds. Put on one zero, their energies agreed within 0.13 meV per atom in nine of ten, but about one magnetic run in fifty ended in another state."}, "notes": ["A learned potential took the relaxation's first steps, and DFT finished it. No distortion of lower symmetry was looked for, except any that an order of spins or orbitals brings, so the crystal may be unstable against one.", "The hull is built from a list of measured and predicted phases of these elements, in the same method. Most of those were relaxed by a learned potential and then loosely by DFT, which in a few left the potential's cell as it was.", "In our tests the cohesive energies of 22 transition metals missed by 0.4 eV per atom on average, and a compound carries its elements' errors in proportion.", "A label such as S1 counts that element's sites, in the structure's order.", "Our list of phases has no other structure of this formula, so none was compared."], "caution": "Some of these results are doubtful; see the notes after them.", "structure": {"cell": {"a": 5.796, "b": 10.041, "c": 6.71, "beta": 106.09}, "sites": [["Pd", "2a", 0, 0, 0], ["P", "4c", 0.0541, 0.6668, 0.1678], ["S", "4c", 0.2357, 0.8402, 0.2465], ["S", "4c", 0.2389, 0.1591, 0.244], ["S", "4c", 0.2406, 0.0012, 0.7556]], "relaxed_in": "r²SCAN+rVV10", "before_relaxation": {"source": "a calculated one from the Alexandria database", "space_group": "C2", "cell": {"a": 5.87, "b": 10.165, "c": 7.466, "beta": 104.69}, "sites": [["Pd", "2a", 0, 0, 0], ["P", "4c", 0.0489, 0.6666, 0.151], ["S", "4c", 0.2226, 0.8398, 0.2227], ["S", "4c", 0.2367, 0.1555, 0.2225], ["S", "4c", 0.2436, 0.0047, 0.7772]]}}, "values": {"formation_energy_eV_per_atom": -0.242, "energy_above_hull_meV_per_atom": 48, "cohesive_energy_eV_per_atom": 3.57, "band_gap_eV": 0.71, "gap_is_direct": false, "least_direct_gap_eV": 0.95, "density_g_per_cm3": 3.19, "volume_Å3_per_atom": 20.84, "magnetic_order": "none", "dimensions_of_bonding": 2, "is_polar": true, "nearest_neighbours_Å": {"P–S": 2.03, "Pd–S": 2.43}, "neighbours": {"Pd": "6 S at 2.43 Å [PdS₆ octahedron, angles 82 to 98°]", "P": "3 S at 2.03 Å and 1 P at 2.16 Å", "S1": "1 P at 2.03 Å and 1 Pd at 2.43 Å (P–S–Pd 104°)", "S2": "1 P at 2.03 Å and 1 Pd at 2.43 Å (P–S–Pd 104°)", "S3": "1 P at 2.03 Å and 1 Pd at 2.43 Å (P–S–Pd 104°)"}, "lowest_mixture_of_other_formulas": [{"formula": "P4S10", "space_group": "P-1", "share_of_atoms": 0.518, "formation_energy_eV_per_atom": -0.209, "structure_is_from": "the Materials Project"}, {"formula": "Pd3P2S8", "space_group": "P-3m1", "share_of_atoms": 0.481, "formation_energy_eV_per_atom": -0.377, "structure_is_from": "the Materials Project"}], "energy_above_that_mixture_meV_per_atom": 48}, "notes_on_the_results": {"notes": ["Through its 6 S, Pd shares corners with 6 P. Through its 3 S, P shares corners with 3 Pd.", "The strongest bonds, judged by their lengths, form layers, and the shortest contact between those is S–S at 3.77 Å.", "The formation energy is relative to fcc Pd (ferromagnetic in r²SCAN+rVV10, unlike the real metal; the moments lower that metal by about 10 meV per Pd atom), black P (measured enthalpies usually start from red P or else from white P, which lies higher) and orthorhombic S₈.", "No moments survive from a start with parallel spins.", "The band gap is indirect, from a point near k = (0.31, 1, 0.15) to a point near k = (0.33, 0.01, −0.24). The least direct gap lies at a point near k = (0.27, 1, 0.29). Here k is in the reciprocal axes of the conventional cell.", "At its size, the gap in r²SCAN+rVV10 is typically 20 to 40% too narrow, by our tests, and can be under half the real one."]}, "run_times": {"relaxation_and_ground_state": ["r²SCAN+rVV10 single point (9 atoms, 48 k-points, spin-polarised): 12 s on 4 vCPUs (AMD EPYC).", "r²SCAN+rVV10 single point (9 atoms, 240 k-points): 9 s on 16 vCPUs (AMD EPYC).", "r²SCAN+rVV10 relaxation, 2 runs (9 atoms): 9 s (245 k-points, 2 steps) and 14 s (100 k-points, 8 steps) on 16 vCPUs (AMD EPYC).", "r²SCAN+rVV10 single point with band energies (9 atoms, 108 k-points, bands at 217 k-points): 16 s on 16 vCPUs (AMD EPYC).", "r²SCAN+rVV10 single point with band energies, 2 runs (9 atoms, 108 k-points): 15 s (bands at 34 k-points) and 16 s (bands at 47 k-points) on 4 vCPUs (AMD EPYC).", "Together these used 16 vCPU-minutes."]}}